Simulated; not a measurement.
{"formula": "CaTa2O(P4O13)(P2O7)", "space_group": "C2/m", "property": "point defect", "of": {"defect": "interstitial Ta"}, "method": {"name": "r²SCAN supercell at one k-point, searched from several starting structures in PBEsol, corrected for its size, and set against HSE06's band edges", "program": "VASP 6.6.1, with our DFT code for the band edges and the permittivity, and pydefect 0.10.1 for the correction"}, "notes": ["Charges from +5 to +1 were calculated, in a supercell of 120 atoms whose images lie 10.6 Å apart. There, at one mean-value k-point, away from Γ, VASP relaxed 15 defect structures with PBEsol, and then, with r²SCAN, the best at each charge that the defect held. A relaxation stops, often at its first step in the second functional, once it is predicted to gain under 4 meV more in the first or 8 meV in the second, and that gain is counted. One that runs out of steps may have up to 50 meV left. The size correction (after Kumagai and Oba) uses a static permittivity of 6.7 to 7.9 by axis.", "The remaining notes are on the crystal's structure and ground state.", "In a wide-gap oxide of Ti, V, Nb, Ta, Mo or W, the gap in r²SCAN is typically 0 to 15% below the measured edge of absorption, by our tests."], "caution": "Some of these results are doubtful; see the notes after them.", "structure": {"cell": {"a": 13.312, "b": 10.642, "c": 12.413, "beta": 96.08}, "sites": [["Ca", "4i", 0.2248, 0, 0.6334], ["Ta", "4g", 0, 0.2444, 0], ["Ta", "4i", 0.2867, 0, 0.3209], ["P", "4i", 0.1403, 0, 0.9088], ["P", "4i", 0.3434, 0, 0.043], ["P", "8j", 0.0597, 0.2644, 0.6027], ["P", "8j", 0.1108, 0.2399, 0.267], ["O", "4h", 0, 0.3321, 0.5], ["O", "4i", 0.1265, 0, 0.7896], ["O", "4i", 0.2595, 0, 0.9428], ["O", "4i", 0.2779, 0, 0.4601], ["O", "4i", 0.2974, 0, 0.1463], ["O", "8j", 0.0245, 0.1956, 0.3385], ["O", "8j", 0.0573, 0.2386, 0.1497], ["O", "8j", 0.0943, 0.3815, 0.9722], ["O", "8j", 0.0988, 0.1161, 0.9647], ["O", "8j", 0.1014, 0.3701, 0.6764], ["O", "8j", 0.1306, 0.1702, 0.5689], ["O", "8j", 0.1518, 0.364, 0.2991], ["O", "8j", 0.185, 0.1312, 0.2774]], "relaxed_in": "r²SCAN", "starting_structure": "a guess, made by putting other elements into another crystal's structure, and relaxing or resizing it with learned potentials"}, "values": {"host_band_gap_eV": 4.82, "stable_charges": [5, 4, 3, 2, 1, 0], "further_charges_may_be_stable": true, "transition_levels": [{"charges": "+5/+4", "above_valence_band_eV": 1.2, "below_conduction_band_eV": 3.62}, {"charges": "+4/+3", "above_valence_band_eV": 2.19, "below_conduction_band_eV": 2.63}, {"charges": "+3/+2", "above_valence_band_eV": 3.28, "below_conduction_band_eV": 1.53}, {"charges": "+2/+1", "above_valence_band_eV": 4.35, "below_conduction_band_eV": 0.46}, {"charges": "+1/0", "above_valence_band_eV": null, "below_conduction_band_eV": null}], "formation_energy_with_fermi_level_at_valence_band_top_eV": {"+5": -6.5, "+4": -5.31, "+3": -3.12, "+2": 0.17, "+1": 4.52, "0": null}, "formation_energy_with_fermi_level_in_mid_gap_eV": 4.11, "growth_for_these_energies": {"favours_the_defect": "most", "chemical_potentials_from_elements_at_0_K_eV": {"Ta": -4.4}, "in_equilibrium_with": ["elemental P", "solid TaO(PO₄) from the Materials Project", "solid CaP₂O₆"]}, "opposite_growth": {"chemical_potentials_from_elements_at_0_K_eV": {"Ta": -9.56}, "in_equilibrium_with": ["O₂ gas at 1000 K and 1 bar", "solid CaP₄O₁₁ from the Materials Project", "solid P₂O₅ from the Materials Project"], "adds_to_formation_energy_eV": 5.17}, "unpaired_electrons": {"+5": 0, "+4": 1, "+3": 0, "+2": 1, "+1": 0}, "capture_of_a_carrier": {"charge_before": 4, "captures": "electron", "zero_phonon_line_eV": 2.63, "relaxation_energy_eV": 1.8, "mean_phonon_energy_meV": 40, "huang_rhys_factor": 45.5, "classical_barrier_to_nonradiative_capture_eV": 0.09, "emission_peak_if_radiative_eV": 0.82, "emission_width_at_300_K_eV": 0.78}}, "ground_state": {"method": "r²SCAN", "program": "our DFT code", "energy_above_hull_meV_per_atom": 0, "magnetic_order": "none"}, "notes_on_the_results": {"notes": ["Aligned by the mean electrostatic potential, HSE06's valence-band top lies 0.81 eV below r²SCAN's, and its conduction-band bottom 0.31 eV above r²SCAN's, whose gap is 3.70 eV with the supercell's settings. These values leave out spin–orbit coupling, which narrows the ground state's gap by 0.04 eV. Unless it is said below, a deep level stays put while those edges move, so its depth changes by that edge's shift.", "The level (+1/0) isn't settled: at a charge of 0, its electron might trap itself in so polar a crystal, and no distortion that would trap it was calculated. It isn't known whether the defect can turn negative.", "At a charge of +3, it has 5 O at 1.90 to 2.17 Å. At a charge of +2, with one unpaired electron and 85% of the atoms' spin on one Ta, it has 5 O at 1.96 to 2.30 Å. At a charge of +4, with one unpaired electron and 90% of the atoms' spin on one Ta, it has 5 O at 1.90 to 2.27 Å, and 6 O atoms have moved 0.6 to 0.7 Å off their sites. At a charge of +1, it has 4 O at 1.93 to 2.26 Å. At a charge of +5, it has 5 O at 1.82 to 2.21 Å, and 6 O atoms have moved 0.6 to 0.7 Å off their sites.", "From its element at 0 K, whatever else that would form, it costs 4.40 eV less.", "At a charge of +4 the defect can capture an electron from the conduction-band bottom, which frees 2.63 eV. The atoms then move, by 6.1 amu^½ Å in mass-weighted distance, and give 1.80 eV to phonons, so the emission peaks at 0.82 eV. Of that relaxation, 0.30 eV is the correction for the cell's size, mostly for the ions' polarisation beyond it. The motion and its forces are only those within the cell. By the forces that set off that motion, the phonons' mean energy is 40 meV, and so the Huang–Rhys factor is 46. That makes the band 0.63 eV wide at half its height in the cold, and 0.78 eV at 300 K. The two states' parabolas cross 0.09 eV up, which is the classical barrier to capture without light. Any error in HSE06's gap passes into these energies. Stiff modes rule the phonons' mean energy, so the Huang–Rhys factor is a lower bound. The electron is taken from its band's edge, though by this method it first traps itself in this crystal, by 0.63 eV, which would lower the zero-phonon line by as much. In our tests in GaN, this method's emission peaks were 0.15 to 0.9 eV too low.", "At a charge of +5 at least one starting structure didn't settle, or rearranged the whole cell, and is left out. Where Ta has a partly filled d or f shell, its levels are less sure, since r²SCAN misplaces such a shell. At a charge of +5 the correction for the cell's size is 5.5 eV. It takes the charge as a point, and hasn't been tested here at so high a charge, so what rests on that state is less sure than usual.", "These further numbers aren't settled. With a calculated band mass of 1.5 free-electron masses, a hydrogen-like model would bind the electron at a charge of 0 by roughly 0.36 eV, though it doesn't hold for so tight an orbit.", "These numbers aren't settled, and are only for information. With the Fermi level at the valence-band top, the formation energy came out at 9.09 eV or less at a charge of 0. A bound isn't a run's energy, but that of the next charge with a weakly bound carrier added.", "O₂ is taken as no richer than at 1000 K and 1 bar, and all else is at 0 K. With the Fermi level less than 1.33 eV above the valence-band top its energy is below zero, so it would form until it had pushed the Fermi level back.", "The size correction reaches 5.5 eV, so the energy at a charge of +5, +4 and +3 is less sure. By this method, the last hole at a charge of +5 is bound hardly more deeply, if at all, than one that traps itself in the perfect crystal, which gains 1.19 eV with its self-interaction avoided. So it may belong or pass to the host, and that charge may not be stable. Each charge's spin was chosen at a k-point that splits degenerate levels, and in PBEsol unless another came close there, so a higher one may be the true one. Only its likeliest places were calculated, so a lower one may have been missed. Only the nearest neighbours are listed, so longer bonds may be left out. In such a compound of Ta, HSE06's gap may be too wide as well as too narrow, and the levels' depths err with it. The edges' error also passes into the formation energies of charged states, and of those with a shallow or localised carrier."], "on_the_method": {"known_error": "This sort of defect wasn't checked systematically, but donors' levels deeper than 0.1 eV were 0.4 eV from measured ones on average, and anion vacancies' 0.6 eV; formation energies were 0.5 eV off for Schottky and Frenkel pairs, nearly all in halides, and a like calculation of neutral oxygen vacancies was 0.8 eV off."}}, "run_times": {"this_property": ["Our DFT code, r²SCAN single point (60 atoms, 16 k-points): 8 s on 16 vCPUs (AMD EPYC).", "Our DFT code, HSE06 single point with band energies (60 atoms, 9 k-points, bands at 1 k-point): 4.2 min on 32 vCPUs (Intel Xeon).", "Our DFT code, r²SCAN single point with band energies (60 atoms, 30 k-points, bands at 4 k-points): 17 s on 16 vCPUs (AMD EPYC).", "Our DFT code, r²SCAN DFPT Γ-point phonons, permittivity and Born charges with their ground state (60 atoms, 16 k-points, further k-points of its own for the field's response): 7.6 min on 16 vCPUs (Intel Xeon).", "pydefect, finite-size charge corrections, 22 runs: 2 to 3 s each on 4 vCPUs (AMD EPYC), summing to 55 s.", "Its runs, timed or not, include those on the perfect crystal, and any on an element, but not those behind its hull of competing phases."]}}